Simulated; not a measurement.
{"formula": "CsLiNpTe3", "space_group": "Cmcm", "property": "magnetic ordering temperature, exchange couplings and magnons", "method": {"name": "r²SCAN linear response, with a classical Monte Carlo", "program": "The DFT code and UppASD 6.0.2", "known_error": "Our tests had too few crystals with such spins to give its error."}, "notes": ["These values belong to the calculated collinear order, which may well not be the real one, and another order would have others.", "The spins are turned slightly, with all the electrons free to relax, and the energy is mapped on E = −Σ J e·e over pairs of unit vectors, so a positive J favours parallel spins.", "The response is on a k-mesh of 24 points, with 252 empty bands and a smearing of 0.05 eV.", "The Curie–Weiss temperature is much rougher than an ordering temperature, and can have the wrong sign where couplings compete.", "With the same couplings, quantum spins S would have mean-field and Curie–Weiss temperatures (S + 1)/S times as large as these classical ones.", "The remaining notes are on the crystal's structure and ground state.", "A partly filled 5f shell has several states in r²SCAN, and a calculation can end in one that is up to 0.1 eV per atom above the lowest, with another gap and another ranking of the magnetic orders.", "The ground state's moments on neptunium are the spins alone, without the orbital moments that spin–orbit coupling brings. The real moments on neptunium, and their order, may be quite different, or they may vanish.", "With moments on an open 5f shell, the gap in r²SCAN+rVV10 was typically one to two thirds of HSE06's in our tests, both without spin–orbit coupling, which may narrow them.", "With spin–orbit coupling a gap in r²SCAN+rVV10 is usually too narrow, so it needn't be nearer the real one than the gap without.", "r²SCAN+rVV10 can choose the wrong magnetic order, or give one to a crystal that really has none."], "caution": "Some of these results are doubtful; see the notes after them.", "structure": {"cell": {"a": 4.52, "b": 16.164, "c": 11.743}, "sites": [["Cs", "4c", 0, 0.2574, 0.25], ["Li", "4c", 0, 0.5417, 0.25], ["Np", "4a", 0, 0, 0], ["Te", "4c", 0, 0.947, 0.25], ["Te", "8f", 0, 0.3756, 0.5457]], "relaxed_in": "r²SCAN+rVV10", "starting_structure": "a calculated one from the Open Quantum Materials Database"}, "values": {"neel_temperature_K": null}, "ground_state": {"method": "r²SCAN+rVV10", "program": "dft", "energy_above_hull_meV_per_atom": 14, "magnetic_order": "antiferromagnetic"}, "notes_on_the_results": {"notes": ["Because of the f moments of Np, none of the figures below is given as a value.", "In this calculation it is an insulator. Its spins are Np 3.08 μB, with what they induce around them. Spin–orbit coupling is left out, and the functional describes the f moments of Np badly, so what follows may be far from the truth.", "The chief couplings in meV, each with the first atom's number of such neighbours and how their spins lie: Np–Np −1.43 (2 at 4.52 Å, opposed), −2.22 (2 at 5.87 Å, opposed), +0.23 (4 at 7.41 Å, parallel), −0.04 (4 at 8.39 Å, half opposed), −1.45 (2 at 9.04 Å, parallel), −0.28 (4 at 10.55 Å, half opposed). They are chosen by strength, number and nearness, and the strongest left out is Np–Np −0.19 (2 at 11.74 Å, parallel).", "All of one atom's couplings add up to: Np +5.80 meV. In such a sum each counts as positive where it favours this order. The model fades them out between 7 and 14 Å, and each sum is of the faded ones, though the chief couplings are given whole. In the model, parallel spins lie 7.7 meV per spin above this order, with the structure held.", "Cooled in UppASD, the model ends in a spiral or canted state, 1.0 meV per spin below this order. That gain is 26.2% of the cooled state's energy. In that state the Np–Np pairs at 4.52 Å that are opposed in this order have a mean cosine of −0.50, and the Np–Np pairs at 9.04 Å that are parallel in this order have a mean cosine of −0.50.", "In a classical Monte Carlo (UppASD) the cooled state orders at 17 K, against 30 K in mean field. That state isn't the collinear order that was calculated. Couplings from small turns may not hold so far from the calculated order, so they suggest only that turning some spins would lower it. The Curie–Weiss temperature is −37 K for these classical spins.", "In our tests this response put near neighbours' couplings up to about 4 meV too far in favour of the order that it started from. With couplings as weak as these, that can decide whether the order is stable, and raise its temperature and its magnons' energies and speeds.", "The remaining notes are on the crystal's structure and ground state.", "The ground state's band edges weren't searched for again with spin–orbit coupling, so its gap with that may be too wide."]}, "run_times": {"this_property": ["r²SCAN single point (24 atoms, 20 k-points, spin-polarised, light settings): 59 s on 16 vCPUs (Intel Xeon).", "r²SCAN single point with exchange couplings (24 atoms, 24 k-points, spin-polarised): 3.6 min on 32 vCPUs (AMD EPYC).", "UppASD, classical Heisenberg Monte Carlo temperature scan with the model's ground state (4 spins and 100 couplings per cell, supercells of some thousands of spins): 21 s on 16 vCPUs (AMD EPYC).", "Together these used 2.3 vCPU-hours."]}}